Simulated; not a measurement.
{"formula": "ScMg2Rh", "space_group": "I4/mmm", "property": "surface energy and work function", "of": {"face": "(1 0 3)", "terminations": ["Sc, with Rh at 0.98 Å beneath it as cut", "Sc, with Mg at 0.14 Å and Rh at 0.98 Å beneath it as cut"]}, "method": {"name": "r²SCAN on a slab", "program": "dft", "known_error": "In our r²SCAN tests, work functions were 0.2 eV too low on average and up to 0.7 (37 faces of 16 crystals), and five elements' mean surface energies within 21% of measurement; compounds' are untested."}, "notes": ["The surface stress is rough: in our test on one face of a metal, it went from 0.8 to 1.9 N/m with the mesh and the thickness.", "The cut isn't flat, but goes round some atoms.", "The cut breaks 26.2 Sc–Mg (3.18 to 3.24 Å), 13.1 Mg–Mg (3.16 to 3.18 Å), 4.4 Mg–Rh (2.76 Å), 4.4 Rh–Rh (3.18 Å) and 4.4 Sc–Rh (2.69 Å) bonds per nm², for the two new faces together.", "The slab's two sides differ, so its energy and stress are their means, and any pair of numbers is in the order of the terminations.", "The slab is bare and stoichiometric. A learned potential (PET-OMat) chose its cut and starting positions, from which r²SCAN relaxed it, with its middle held. A reconstruction may have been missed, and no other thickness was tried."], "structure": {"cell": {"a": 4.494, "c": 15.293}, "sites": [["Sc", "4e", 0, 0, 0.153], ["Mg", "4c", 0, 0.5, 0], ["Mg", "4e", 0, 0, 0.3551], ["Rh", "4d", 0, 0.5, 0.25]], "relaxed_in": "r²SCAN", "starting_structure": "a calculated one from the Alexandria database", "slab": {"atoms": 32, "thickness_A": 13.5, "surface_cell": {"a": 4.49, "b": 10.44, "gamma": 102.4}}}, "values": {"mean_surface_energy_J_per_m2": 1.36, "work_function_eV": [2.93, 3.16], "mean_tensile_surface_stress_averaged_over_directions_N_per_m": 0.2, "outer_atoms_move_out_from_slab_middle_A": [{"Sc": -0.23}, {"Sc": -0.2}]}, "ground_state": {"method": "r²SCAN", "program": "dft", "energy_above_hull_meV_per_atom": 50, "magnetic_order": "none"}, "notes_on_the_results": {"notes": ["Another cut of this face gives 1.33 J/m², as the mean of its two sides."]}, "run_times": {"this_property": ["The learned potential PET-OMat, first guess at the structure, which DFT may not use (8 atoms): 6 s on 4 vCPUs (AMD EPYC).", "The learned potential PET-OMat, screening and relaxations of candidate slabs, 3 runs (at most 112 atoms): from 30 s (1 face) to 4.2 min (14 faces) on 16 vCPUs, summing to 5.5 min.", "r²SCAN relaxation in a fixed cell, 5 runs (cell with vacuum): from 31 s (16 atoms, 81 k-points, 4 steps) to 2.9 min (32 atoms, 36 k-points, 6 steps) on 16 vCPUs, summing to 7.9 min.", "r²SCAN single point, 6 runs: from 20 s (16 atoms, 832 k-points) to 1.9 min (32 atoms, 78 k-points, cell with vacuum) on 16 vCPUs, summing to 6.9 min.", "r²SCAN single point, 3 runs (8 atoms): from 75 s (1,521 k-points) to 2.0 min (1,456 k-points) on 4 vCPUs (Intel Xeon), summing to 4.6 min.", "Together these used 5.7 vCPU-hours.", "These runs were for 5 cuts of its faces together."]}}